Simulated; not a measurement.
{"formula": "LiLu2Ir", "space_group": "Fm-3m", "property": "plasma frequency and Fermi velocity", "method": {"name": "r²SCAN", "program": "The DFT code and BoltzTraP2 26.3.1", "known_error": "In our tests on 28 metals, its plasma frequencies missed the measured ones by 13% in the median and were mostly too high, most of all in the magnets Fe and FeSn, at 1.7 and 2.6 times the measured."}, "notes": ["BoltzTraP2 interpolated the bands from 104 irreducible k-points. The sums over the Fermi surface are at 300 K, without spin–orbit coupling. The plasma frequency is Drude's, unscreened. All electrons are taken to have one mean free path λ, which isn't calculated. Correlations that make electrons heavier are left out."], "values": {"plasma_frequency_eV": 4.37, "rms_fermi_velocity_1e5_m_per_s": 5.72, "resistivity_times_mean_free_path_1e-16_ohm_m2": 14.8}, "structure": {"cell": {"a": 6.763}, "sites": [["Li", "4a", 0, 0, 0], ["Lu", "8c", 0.25, 0.25, 0.25], ["Ir", "4b", 0.5, 0.5, 0.5]], "relaxed_in": "r²SCAN", "starting_structure": "a calculated one from the Materials Project"}, "ground_state": {"method": "r²SCAN", "program": "dft", "energy_above_hull_meV_per_atom": 0, "magnetic_order": "none"}, "notes_on_the_results": {"notes": ["On their own k-mesh, these sums have 0.43 states per eV and atom at the Fermi level."]}, "run_times": {"this_property": ["r²SCAN single point with band energies, 3 runs (4 atoms, 8×8×8 k-mesh): from 6 s (bands at 45 k-points) to 15 s (bands at 320 k-points) on 4 vCPUs (Intel Xeon), summing to 29 s.", "BoltzTraP2, band interpolation and Boltzmann transport, 2 runs (4 atoms, 2 bands): 5 s (45 irreducible k-points) and 5 s (104 irreducible k-points) on 4 vCPUs (AMD EPYC).", "Together these used 2.6 vCPU-minutes."]}}